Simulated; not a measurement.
{"formula": "EuNiGe2", "space_group": "Cmcm", "property": "altermagnetism and spin splitting", "method": {"name": "r²SCAN", "program": "dft", "known_error": "Its classing of a given order agreed with a second analysis for all 137 antiferromagnets in our tests, so it is as sure as the calculated order and structure."}, "notes": ["These values belong to the calculated collinear order, which may well not be the real one, and another order would have others.", "The remaining notes are on the crystal's structure and ground state.", "r²SCAN puts Eu's filled 4f levels too high, which narrows the gap of a compound of divalent Eu or closes it, and its volume can be 5% too small. It also binds trivalent Eu too weakly, by about 0.6 eV for each Eu atom beyond its usual error, in our test against measurement.", "r²SCAN can choose the wrong magnetic order in a metal."], "structure": {"cell": {"a": 4.279, "b": 16.82, "c": 4.162}, "sites": [["Eu", "4c", 0, 0.1082, 0.25], ["Ni", "4c", 0, 0.318, 0.25], ["Ge", "4c", 0, 0.4564, 0.25], ["Ge", "4c", 0, 0.75, 0.25]], "relaxed_in": "r²SCAN", "starting_structure": "a calculated one from the Materials Project"}, "values": {"is_altermagnet": false, "largest_spin_moment_within_a_sphere_μB": 6.72}, "ground_state": {"method": "r²SCAN", "program": "dft", "energy_above_hull_meV_per_atom": 0, "magnetic_order": "antiferromagnetic"}, "notes_on_the_results": {"notes": ["In the calculated order, spins are opposed in all of the Eu–Eu pairs at 4.16 Å and in half at 4.19 Å. The real crystal's pattern can be another.", "It isn't an altermagnet, since a translation takes one spin's atoms to the other's, which makes the two spins' bands the same at every k-point. None of the orders that were searched is one."]}}